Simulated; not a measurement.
{"formula": "Sc2MnGa5", "space_group": "I4/mmm", "property": "magnetic moments under pressure", "method": {"name": "r²SCAN, from cells of slightly less and more volume with the shape and atoms relaxed, at 0 K", "program": "dft", "known_error": "In our tests of r²SCAN on three strongly magnetic metals, the net moment's fall with pressure was within 12% of the measured one in two of them, but three times too small in YFe₂, and in 29 crystals whose d ln m/d ln V was 1 or more, another meta-GGA found no magnetic order in half, and typically differed by a factor of two in the rest."}, "notes": ["The remaining notes are on the crystal's structure and ground state.", "r²SCAN can give a metal moments that are too large, or that the real one lacks, and can choose the wrong order."], "values": {"log_moment_slope_with_log_volume": 0.4, "hydrostatic_bulk_modulus_GPa": 86.4}, "structure": {"cell": {"a": 5.793, "c": 8.035}, "sites": [["Sc", "4c", 0, 0.5, 0], ["Mn", "2a", 0, 0, 0], ["Ga", "2b", 0, 0, 0.5], ["Ga", "8f", 0.25, 0.25, 0.25]], "relaxed_in": "r²SCAN", "starting_structure": "a calculated one from the Alexandria database"}, "ground_state": {"method": "r²SCAN", "program": "dft", "energy_above_hull_meV_per_atom": 50, "magnetic_order": "antiferromagnetic"}, "notes_on_the_results": {"notes": ["With 2% less and more volume (steps of 0.02 in ln V), and the shape and atoms relaxed, in the same magnetic order, the pressure changes by +1.80 and −1.66 GPa, which is a bulk modulus of 86.4 GPa. Each 1% of volume changes a by 0.35% and c by 0.30%.", "The integral of the spin density's size, which is 0.58 μB per atom, changes by −0.82% when squeezed and by +0.77% when stretched, so d ln m/d ln V is 0.40."]}, "run_times": {"this_property": ["r²SCAN relaxation in a fixed cell, 6 runs (16 atoms, 360 k-points, spin-polarised, 1 step): 30 to 60 s each on 16 vCPUs (Intel Xeon), summing to 4.7 min."]}}